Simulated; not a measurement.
{"formula": "Ga2S3", "space_group": "P6_1", "property": "point defect", "of": {"defect": "Cl on S's site", "site": ["S", "6a", 0.0138, 0.6744, 0.7113]}, "method": {"name": "HSE06 supercell at one k-point, with the atoms held where r²SCAN left them after a search in PBEsol, and corrected for its size", "program": "VASP 6.6.1, with our DFT code for the band gap and the permittivities, and pydefect 0.10.1 for the correction", "known_error": "Twenty donors' levels were 0.13 eV from measured ones on average, but the eight deeper than 0.1 eV were 0.3 off and the worst 1.2."}, "notes": ["Only the nearest neighbours are listed, so longer bonds may be left out.", "The remaining notes are on the crystal's structure and ground state.", "The gap in r²SCAN is typically 20 to 30% too narrow, by our tests."], "caution": "Some of these results are doubtful; see the notes after them.", "values": {"host_band_gap_eV": 2.93, "stable_charges": null, "transition_levels": [{"charges": "+1/-1", "above_valence_band_eV": null, "below_conduction_band_eV": null}]}, "structure": {"cell": {"a": 6.477, "c": 18.14}, "sites": [["Ga", "6a", 0.0055, 0.3316, 0], ["Ga", "6a", 0.0183, 0.364, 0.6636], ["S", "6a", 0.0014, 0.3457, 0.872], ["S", "6a", 0.0149, 0.3337, 0.5363], ["S", "6a", 0.0138, 0.6744, 0.7113]], "relaxed_in": "r²SCAN", "starting_structure": "a calculated one from the Materials Cloud three-dimensional crystals database, as copied in the data set Massive Atomic Diversity"}, "ground_state": {"method": "r²SCAN", "program": "our DFT code", "energy_above_hull_meV_per_atom": 0, "magnetic_order": "none"}, "notes_on_the_results": {"notes": ["Charges from +1 to −3 were calculated, in a supercell of 90 atoms whose images lie 11.2 Å apart. There, at one mean-value k-point, away from Γ, VASP relaxed 20 defect structures with PBEsol, and then, with r²SCAN, the best at each charge that the defect held. A relaxation stops, often at its first step in the second functional, once it is predicted to gain under 4 meV more in the first or 8 meV in the second, and that gain is counted. One that runs out of steps may have up to 50 meV left. The size correction (after Kumagai and Oba) uses a static permittivity of 8.5 to 10.9 by axis. Of three sites it is on the one that is lowest at a charge of +1, by 0.17 and 0.56 eV in PBEsol. Its other charges were started only there, and on another site its levels may differ.", "VASP then ran HSE06 on five of the defect's structures and on the perfect cell, with the atoms held. Those are the states that were stable in r²SCAN or might become so, and the hybrid hasn't tested any other charge. The valence-band top is the perfect cell's highest level, moved by r²SCAN's step from its k-point to the true top, and the gap of 2.9 eV is HSE06's by our DFT code.", "As the Fermi level rises through the gap, the defect's charge seems to go from +1 to −1. (+1/−1) isn't settled: at a charge of 0, the study in r²SCAN, with self-interaction taken out, traps its electron, and the hybrid binds it less than that study does, and by under 0.6 eV if at all, on a structure from that study. Whatever that state's energy, the charges +1 and −1 cross 2.24 eV above the valence-band top and 0.68 eV below the conduction-band bottom, so the donor level is at least that deep. The charge of −1 may not be stable at all, since the state at a charge of 0 may lie lower.", "Counting from the valence-band top, the study from r²SCAN's energies, in the same gap, has (+1/0) at 2.01 eV; (0/−1) unsettled at 2.32 eV. That study's energy at a charge of 0 isn't plain r²SCAN's, whose self-interaction tends to spread a carrier. The trapped electron's energy is taken from its orbital, as calculated in the same structure without that carrier. Not all of that study's levels are settled.", "At a charge of +1, it has 2 Ga at 2.32 Å, where S had 2 Ga at 2.20 Å. At a charge of −1, it has 1 Ga at 2.25 Å, where S had 2 Ga at 2.20 Å (of which 1 Ga is now 2.98 Å away), and lies 1.0 Å off the site.", "With self-interaction taken out, the study in r²SCAN traps an electron 0.92 eV from the conduction-band bottom, at a charge of 0. Methods can differ by half an eV or more on such a carrier, even on one structure.", "These further numbers aren't settled. A state at a charge of 0 isn't counted, since a carrier is bound less than in r²SCAN with its self-interaction taken out. If it is counted, then by HSE06's own states, at +1, 0, −1 and −2, the metastable (+1/0) lies 0.48 eV below the conduction-band bottom.", "HSE06 often makes so wide a gap too narrow, by a few tenths of an eV or, in the widest, by over 2 eV, so levels may lie further from one edge or both than is given, and one just inside the true gap may be missed."]}, "run_times": {"this_property": ["Our DFT code, r²SCAN single point (30 atoms, 32 k-points): 25 s on 4 vCPUs (AMD EPYC).", "Our DFT code, HSE06 single point with band energies (30 atoms, 32 k-points, bands at 2 k-points): 3.2 min on 32 vCPUs (AMD EPYC).", "Our DFT code, r²SCAN single point with band energies (30 atoms, 50 k-points, bands at 4 k-points): 13 s on 16 vCPUs (AMD EPYC).", "Our DFT code, r²SCAN DFPT Γ-point phonons, permittivity and Born charges with their ground state (30 atoms, 50 k-points, further k-points of its own for the field's response): 4.8 min on 16 vCPUs (AMD EPYC).", "pydefect, finite-size charge corrections, 28 runs: 2 to 4 s each on 4 vCPUs, summing to 65 s.", "Its runs, timed or not, include those on the perfect crystal, and the semilocal search for the defect's structures."]}}